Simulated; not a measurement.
{"formula": "Ca6Ag5Bi", "space_group": "Immm", "property": "optical response and colour of a metal", "method": {"name": "r²SCAN", "program": "dft", "known_error": "In our tests on 21 metals, its reflectance near 633 nm missed the measured one by 4 percentage points in the median, but by 19 to 28 in copper, TiN and AuAl₂, and in an earlier test by 38 in VN."}, "notes": ["The spectrum is that of independent particles, without local fields or spin–orbit coupling. The free electrons' damping isn't calculated, but taken as 0.1 eV. The transitions between bands are smeared by 0.1 eV, and their lifetimes, which would smooth peaks and dips, are left out.", "A reflectance is a flat surface's at normal incidence, and the colour is that of its mirror reflection in daylight. They and ε are means over polarisations. The film is free-standing and has that mean ε, and the sunlight is AM1.5G. The sphere is far smaller than the wavelength, and a value for a range is a mean over photon energy.", "r²SCAN puts the filled d bands of Ag too high, so any transitions from them begin too low, in a true metal by some tenths of an eV.", "The lowest plasmon is taken as the first energy at which ε₁ rises through zero with an ε₂ under 2, or under 5 if that zero is sharp. The strongest peak of energy loss can lie far higher. Over 8 eV ε₁ often grazes zero, so the plasmon can be many eV wide, and another zero could have counted. Its energy hasn't been tested against measurement."], "values": {"unscreened_plasma_energy_of_free_electrons_eV": 3.6, "least_unscreened_plasma_energy_over_polarisations_eV": 2.98, "polarisation_of_plasmon_and_onset": "along b", "lowest_plasmon_eV": 10.25, "interband_onset_eV": null, "reflectance_percent": {"450 nm": 53, "550 nm": 55, "633 nm": 55, "650 nm": 55}, "permittivity_at_633_nm": {"ε1": -4.5, "ε2": 12}, "interband_ε2": {"0.5 eV": 56, "0.75 eV": 36, "1 eV": 28, "1.25 eV": 17, "1.5 eV": 13, "2 eV": 12, "3 eV": 5.4, "5 eV": 3.6}, "plasmonic_quality_−ε1/ε2_at_633_nm": 0.37, "colour_CIELAB": {"L*": 79, "a*": 1, "b*": 2, "C*": 2}, "sunlight_absorbed_by_an_opaque_piece_percent": 39, "daylight_through_a_10_nm_film_percent": 39, "width_of_hyperbolic_range_eV": 0.0, "absorption_of_a_small_sphere_in_water_um2_per_um3": {"400 to 700 nm": 33, "700 to 1350 nm": 7.8}, "mean_interband_ε2_from_800_to_2500_nm": 27}, "structure": {"cell": {"a": 5.205, "b": 7.529, "c": 15.896}, "sites": [["Ca", "4g", 0, 0.2423, 0], ["Ca", "8l", 0, 0.2526, 0.3315], ["Ag", "2b", 0, 0.5, 0.5], ["Ag", "4i", 0, 0, 0.1656], ["Ag", "4j", 0.5, 0, 0.3264], ["Bi", "2c", 0.5, 0.5, 0]], "relaxed_in": "r²SCAN", "starting_structure": "a calculated one from the Alexandria database"}, "ground_state": {"method": "r²SCAN", "program": "dft", "energy_above_hull_meV_per_atom": 53, "magnetic_order": "none"}, "notes_on_the_results": {"notes": ["The free electrons' plasma energy is 3.60 eV (3.8 along a, 3.9 along b and 3.0 along c). The plasmon is given for light polarised along b, where the crystal conducts best. That polarisation's ε₁ first rises through zero at 4.87 eV, but with an ε₂ of 3.4 that is too damped to count as a plasmon. With such a loss a zero counts only if its width is under a fifth of its energy, and this one's width is 3.18 eV. The lowest zero that is sharp, or has little loss, is the plasmon at 10.25 eV.", "For light polarised along b, the ε₂ of the transitions between bands is already over 1 at 0.3 eV, the lowest energy that is looked at, so no onset is given. A clear window, in which it stays under 1 just above the plasmon, is looked for only where the plasmon lies under 5 eV.", "At 633 nm, depending on the polarisation, it reflects 56% along a, 54% along b and 53% along c, a contrast of 3 points.", "The absorption of a small sphere of it in water has no strong, clear peak between 0.5 and 5 eV, but rises to 81 μm² per μm³ by 5 eV. The sphere's plasmon needs ε₁ near −3.5 and a small ε₂.", "From 4.87 eV to 5.48 eV, ε₁ is negative for one polarisation and positive for another, and that is the widest of several such stretches. But to count as hyperbolic it has to be larger in size than ε₂ in both, and no such range is 0.05 eV wide. Within that stretch it comes nearest at 5.18 eV, where ε is −0.11 + 3.7i along a, 0.58 + 3.6i along b and −0.58 + 3.6i along c."]}, "run_times": {"this_property": ["r²SCAN single point with independent-particle optics (12 atoms, 192 k-points, 96-point k-mesh for the optics, 203 bands, k·p interpolation between the k-points): 2.4 min on 4 vCPUs (AMD EPYC)."]}}